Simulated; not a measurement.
{"material": "amorphous Be₀.₈Si₀.₂O₁.₂ on Si", "family": "amorphous insulators on silicon, germanium and other cubic channels", "design": {"channel": "Si", "host": "Be", "guest": "Si", "share": 0.2, "nitrogen": 0}, "what": "one periodic stack of amorphous Be₀.₈Si₀.₂O₁.₂ and Si(001), with two interfaces", "formula": "Be56O100Si102", "method": "A stack is periodic, with two abrupt interfaces on Si(001), and has no native oxide, interlayer, hydrogen or fixed charge. The insulator has just enough extra anions to take the electrons of the faces' cut bonds. The insulator was melted and quenched between the faces by the learned potential PET-MAD, with every mass set to 25 u, under restraints that keep the channel whole, its back bonds free of anions, the anions apart and the film unpolarised. Then r²SCAN relaxed it for up to about eight steps at one k-point, with the channel's inner planes held, and lined up the two sides by the potentials at their atoms. The insulator's edges are medians over 6 cells of the glass alone, which PET-MAD quenched and r²SCAN relaxed. They are from PBE0 with 1/ε∞ of exact exchange, in one snapshot of PET-MAD's zero-point and 300 K vibrations. The channel's edges are HSE06's at r²SCAN's lattice, with the valence edge raised as spin–orbit coupling raises r²SCAN's. The code is our DFT code, but for the channel's lattice and spin–orbit shift and the glass's ε∞, which are VASP's.", "check_against_measurements": {"summary": "This method failed its check, against internal photoemission from one group on 12 channels and photoemission from seven groups on silicon. Between channels, a change in the insulator's conduction edge over the channel's valence edge was 0.68 eV off (root mean square), where 0.5 was allowed and predicting no change gives 0.70. A change of insulator was 0.69 eV off for electrons, against 0.64, and 0.87 for holes, against 0.92. Without silica, both were about twice as far off as predicting no change. Against internal photoemission, the conduction edges of insulators other than silica lay 0.5 eV too low on silicon, on average, and 0.5 eV too high on germanium. Barriers for holes were 0.7 eV too high on average, and Al₂O₃'s and HfO₂'s on silicon 0.9 to 2.3 eV too high. Nine of the alloy channels weren't compared, SiGe among them. The channel's gap, which the barrier for electrons subtracts, is unchecked, as are the density, the permittivity and the bonds.", "properties": {}}, "caveats": ["The potential feels no long-range field, and it sets where the ions near the interface end up, and so the interface's dipole. Melting eight pairs again in r²SCAN moved their mean barriers by up to 0.7 eV, and the standard errors leave that out.", "A stack has a gap if r²SCAN gives it over 0.3 eV at its one k-point. The others are averaged in, and the mean is unsound if they are the majority.", "By our own rule, a cell is partly crystallised if its cations' strongest Bragg peak is over half a perfect crystal's. Glassy ones have 0.15 to 0.4 of it, and some lie between.", "The hybrid's gaps of these glasses can miss those of real films by about 2 eV either way. Silica's is 9.9 eV against a measured 8.9 (Afanas'ev and Stesmans, 2000)."], "this_stack": {"electron_barrier_ev": 1.97, "hole_barrier_ev": 5.267, "r2scan_gap_at_one_k_point_ev": 1.188}, "mean_of_all_stacks": {"electron_barrier_ev": 2.344, "hole_barrier_ev": 4.894, "percent_with_a_gap": 80.0}, "partly_crystallised": false, "strongest_bragg_peak_of_the_cations": 0.16, "mean_atom_of_the_channel_faces": {"bonds_to_insulator_anions": 2.062, "bonds_to_insulator_cations": 0.0, "bonds_along_the_face": 0.0, "share_with_under_four_bonds": 0.0}, "largest_force_left_ev_angstrom": 0.056, "quench_ps": 14.1, "structure_from_learned_potential": {"lattice_angstrom": [[10.88, 0.0, 0.0], [0.0, 10.88, 0.0], [0.0, 0.0, 30.836]], "sites_fractional": [["Si", 0.0219, 0.0154, 0.4428], ["Si", 0.2277, 0.2246, 0.4468], ["Si", 0.9851, 0.4773, 0.44], ["Si", 0.2583, 0.7588, 0.4381], ["Si", 0.4777, 0.965, 0.4608], ["Si", 0.7766, 0.2683, 0.4343], ["Si", 0.5247, 0.5294, 0.4431], ["Si", 0.7437, 0.7237, 0.4415], ["Si", 0.1319, 0.3692, 0.3987], ["Si", 0.378, 0.1131, 0.4057], ["Si", 0.125, 0.8766, 0.3963], ["Si", 0.3839, 0.6303, 0.3958], ["Si", 0.6194, 0.375, 0.3986], ["Si", 0.8831, 0.121, 0.3953], ["Si", 0.6248, 0.8789, 0.4051], ["Si", 0.8809, 0.6217, 0.3958], ["Si", 0.0047, 0.2515, 0.3523], ["Si", 0.2538, 0.0034, 0.3546], ["Si", 0.0007, 0.7512, 0.3528], ["Si", 0.2533, 0.5009, 0.3544], ["Si", 0.4943, 0.2441, 0.3565], ["Si", 0.7474, 0.9973, 0.3553], ["Si", 0.5069, 0.7581, 0.3538], ["Si", 0.7481, 0.498, 0.3531], ["Si", 0.125, 0.125, 0.3087], ["Si", 0.375, 0.375, 0.3087], ["Si", 0.125, 0.625, 0.3087], ["Si", 0.375, 0.875, 0.3087], ["Si", 0.625, 0.125, 0.3087], ["Si", 0.875, 0.375, 0.3087], ["Si", 0.625, 0.625, 0.3087], ["Si", 0.875, 0.875, 0.3087], ["Si", 0.0, 0.0, 0.2646], ["Si", 0.25, 0.25, 0.2646], ["Si", 0.0, 0.5, 0.2646], ["Si", 0.25, 0.75, 0.2646], ["Si", 0.5, 0.0, 0.2646], ["Si", 0.75, 0.25, 0.2646], ["Si", 0.5, 0.5, 0.2646], ["Si", 0.75, 0.75, 0.2646], ["Si", 0.125, 0.375, 0.2205], ["Si", 0.375, 0.125, 0.2205], ["Si", 0.125, 0.875, 0.2205], ["Si", 0.375, 0.625, 0.2205], ["Si", 0.625, 0.375, 0.2205], ["Si", 0.875, 0.125, 0.2205], ["Si", 0.625, 0.875, 0.2205], ["Si", 0.875, 0.625, 0.2205], ["Si", 0.0, 0.25, 0.1764], ["Si", 0.25, 0.0, 0.1764], ["Si", 0.0, 0.75, 0.1764], ["Si", 0.25, 0.5, 0.1764], ["Si", 0.5, 0.25, 0.1764], ["Si", 0.75, 0.0, 0.1764], ["Si", 0.5, 0.75, 0.1764], ["Si", 0.75, 0.5, 0.1764], ["Si", 0.125, 0.125, 0.1323], ["Si", 0.375, 0.375, 0.1323], ["Si", 0.125, 0.625, 0.1323], ["Si", 0.375, 0.875, 0.1323], ["Si", 0.625, 0.125, 0.1323], ["Si", 0.875, 0.375, 0.1323], ["Si", 0.625, 0.625, 0.1323], ["Si", 0.875, 0.875, 0.1323], ["Si", 0.0036, 0.9976, 0.0893], ["Si", 0.2465, 0.2552, 0.0899], ["Si", 0.9964, 0.5021, 0.0877], ["Si", 0.2457, 0.7549, 0.089], ["Si", 0.4962, 0.0053, 0.0884], ["Si", 0.7484, 0.2518, 0.0857], ["Si", 0.5073, 0.4918, 0.0875], ["Si", 0.7456, 0.7525, 0.0899], ["Si", 0.1298, 0.3843, 0.045], ["Si", 0.3672, 0.13, 0.046], ["Si", 0.1247, 0.8765, 0.042], ["Si", 0.3775, 0.6285, 0.0513], ["Si", 0.6221, 0.3636, 0.0354], ["Si", 0.8832, 0.1253, 0.0467], ["Si", 0.6278, 0.8858, 0.0464], ["Si", 0.8592, 0.6202, 0.0455], ["Si", 0.0233, 0.2379, 0.005], ["Si", 0.2267, 0.0306, 0.0001], ["Si", 0.9669, 0.7667, 0.0071], ["Si", 0.2792, 0.4956, 0.0046], ["Si", 0.4569, 0.2621, 0.9941], ["Si", 0.7772, 0.9847, 0.003], ["Si", 0.5128, 0.7406, 0.0099], ["Si", 0.7142, 0.5275, 0.9943], ["Be", 0.8239, 0.5115, 0.5957], ["Be", 0.1733, 0.2604, 0.8964], ["O", 0.7053, 0.242, 0.7678], ["Be", 0.8622, 0.8539, 0.6095], ["Be", 0.2756, 0.6698, 0.7128], ["Be", 0.4409, 0.0403, 0.5523], ["Si", 0.6255, 0.8789, 0.5392], ["Be", 0.1959, 0.1007, 0.8401], ["O", 0.2502, 0.5414, 0.7915], ["Be", 0.0269, 0.2473, 0.5533], ["Be", 0.3657, 0.8855, 0.9372], ["Be", 0.0014, 0.8862, 0.6597], ["Si", 0.3469, 0.5726, 0.8289], ["O", 0.1719, 0.7287, 0.7384], ["O", 0.1249, 0.1356, 0.9863], ["O", 0.4073, 0.7094, 0.8176], ["Si", 0.7729, 0.0802, 0.9097], ["O", 0.3478, 0.8648, 0.4636], ["Be", 0.1344, 0.633, 0.7757], ["O", 0.7182, 0.8918, 0.7602], ["O", 0.2722, 0.5217, 0.7035], ["O", 0.0336, 0.2586, 0.8868], ["Be", 0.9128, 0.5542, 0.752], ["Be", 0.9348, 0.2719, 0.9208], ["Be", 0.216, 0.4528, 0.7496], ["O", 0.3752, 0.7379, 0.6904], ["Be", 0.225, 0.3623, 0.5309], ["O", 0.0605, 0.5175, 0.7483], ["Be", 0.9219, 0.4621, 0.5248], ["Be", 0.3848, 0.8205, 0.5177], ["O", 0.7266, 0.047, 0.9584], ["O", 0.7575, 0.6145, 0.6249], ["Be", 0.0417, 0.7838, 0.562], ["Si", 0.73, 0.611, 0.9005], ["O", 0.2489, 0.5027, 0.5348], ["Be", 0.443, 0.8241, 0.8454], ["Be", 0.5064, 0.7667, 0.9189], ["Be", 0.4175, 0.0651, 0.785], ["Be", 0.3398, 0.1279, 0.9236], ["O", 0.8401, 0.0751, 0.7223], ["O", 0.0521, 0.821, 0.9013], ["O", 0.8714, 0.3795, 0.4484], ["Si", 0.8279, 0.6659, 0.668], ["O", 0.8385, 0.5551, 0.5478], ["O", 0.6383, 0.6596, 0.7788], ["O", 0.671, 0.0545, 0.8746], ["Be", 0.857, 0.8852, 0.5103], ["O", 0.1039, 0.9977, 0.8479], ["Si", 0.2454, 0.4708, 0.654], ["Be", 0.2297, 0.2221, 0.6035], ["Be", 0.6414, 0.9705, 0.6223], ["Be", 0.0313, 0.5059, 0.6989], ["O", 0.6705, 0.7412, 0.5542], ["O", 0.2959, 0.9989, 0.9528], ["Si", 0.0017, 0.6874, 0.9146], ["Be", 0.098, 0.8436, 0.7287], ["O", 0.3398, 0.9447, 0.5418], ["O", 0.3596, 0.6947, 0.5416], ["O", 0.8997, 0.5671, 0.6983], ["Be", 0.1321, 0.5976, 0.51], ["Be", 0.7645, 0.2817, 0.8608], ["Be", 0.9646, 0.34, 0.6431], ["O", 0.8095, 0.4698, 0.776], ["O", 0.0941, 0.4414, 0.6587], ["Be", 0.6592, 0.7136, 0.6035], ["Be", 0.7169, 0.1398, 0.7323], ["O", 0.5389, 0.9033, 0.8239], ["O", 0.4105, 0.8438, 0.8926], ["O", 0.2934, 0.5972, 0.6231], ["O", 0.0104, 0.6824, 0.9669], ["O", 0.5154, 0.072, 0.5012], ["O", 0.6092, 0.6351, 0.9941], ["Si", 0.1864, 0.1941, 0.7653], ["Be", 0.6249, 0.1842, 0.6607], ["Be", 0.2481, 0.6228, 0.5675], ["Be", 0.4267, 0.2633, 0.6201], ["O", 0.8711, 0.8727, 0.9898], ["Si", 0.8337, 0.323, 0.776], ["O", 0.6428, 0.6186, 0.4542], ["Be", 0.8672, 0.1017, 0.6438], ["O", 0.3805, 0.3911, 0.9923], ["Be", 0.0462, 0.0015, 0.5333], ["Be", 0.0602, 0.0355, 0.6011], ["Be", 0.7232, 0.7454, 0.7509], ["O", 0.5652, 0.2681, 0.628], ["O", 0.7459, 0.1992, 0.4802], ["Si", 0.2106, 0.5143, 0.9142], ["O", 0.1091, 0.9202, 0.6871], ["O", 0.562, 0.9675, 0.5774], ["O", 0.1733, 0.0939, 0.6312], ["O", 0.1097, 0.1329, 0.724], ["O", 0.8534, 0.6819, 0.7773], ["Be", 0.7989, 0.2535, 0.5245], ["O", 0.4521, 0.7987, 0.9653], ["O", 0.9045, 0.0151, 0.9014], ["Be", 0.3159, 0.0499, 0.6319], ["O", 0.4834, 0.5056, 0.8205], ["O", 0.9309, 0.7654, 0.6502], ["Be", 0.3678, 0.5684, 0.5161], ["O", 0.4568, 0.5021, 0.4876], ["O", 0.8159, 0.7582, 0.4873], ["O", 0.5889, 0.138, 0.7058], ["O", 0.9772, 0.9574, 0.4912], ["O", 0.1086, 0.2112, 0.8102], ["O", 0.0111, 0.1093, 0.5609], ["O", 0.9202, 0.3207, 0.5327], ["Be", 0.7502, 0.5868, 0.8011], ["O", 0.9481, 0.2068, 0.6611], ["O", 0.5325, 0.7176, 0.6304], ["O", 0.9003, 0.868, 0.8355], ["O", 0.1113, 0.912, 0.5692], ["O", 0.2468, 0.5749, 0.961], ["Be", 0.5756, 0.0302, 0.8421], ["O", 0.3108, 0.3448, 0.6344], ["O", 0.739, 0.5127, 0.9413], ["O", 0.314, 0.8503, 0.6182], ["O", 0.1212, 0.1189, 0.4597], ["O", 0.8616, 0.677, 0.8977], ["O", 0.9698, 0.8727, 0.754], ["O", 0.8005, 0.2306, 0.9056], ["O", 0.8712, 0.4009, 0.6174], ["Si", 0.9951, 0.9306, 0.8713], ["O", 0.3109, 0.564, 0.8786], ["O", 0.6931, 0.202, 0.5518], ["Si", 0.488, 0.0198, 0.7005], ["O", 0.616, 0.7012, 0.9042], ["Be", 0.5232, 0.6375, 0.8008], ["O", 0.3723, 0.1449, 0.5958], ["O", 0.2484, 0.3181, 0.7502], ["O", 0.0201, 0.5133, 0.4911], ["Be", 0.6685, 0.2102, 0.5979], ["O", 0.7201, 0.7306, 0.6978], ["O", 0.2195, 0.3715, 0.9192], ["O", 0.7349, 0.9663, 0.5195], ["O", 0.6379, 0.32, 0.8435], ["O", 0.3581, 0.0596, 0.6802], ["Si", 0.3832, 0.7306, 0.639], ["O", 0.9386, 0.9804, 0.6281], ["Si", 0.9541, 0.7822, 0.7976], ["Be", 0.6255, 0.8019, 0.664], ["O", 0.0795, 0.5699, 0.8984], ["O", 0.2616, 0.291, 0.491], ["O", 0.0673, 0.702, 0.8121], ["O", 0.8708, 0.2825, 0.8259], ["O", 0.932, 0.2932, 0.7403], ["Be", 0.6059, 0.2346, 0.8059], ["O", 0.7221, 0.8492, 0.6237], ["O", 0.4439, 0.1936, 0.9481], ["Be", 0.8065, 0.693, 0.5363], ["O", 0.4765, 0.9702, 0.7497], ["Be", 0.9622, 0.1787, 0.7123], ["O", 0.5636, 0.9331, 0.6678], ["Be", 0.6612, 0.1107, 0.5113], ["Be", 0.5864, 0.9095, 0.7772], ["Be", 0.1571, 0.0554, 0.6837], ["O", 0.2812, 0.0921, 0.7883], ["Be", 0.8436, 0.9506, 0.7459], ["O", 0.1137, 0.6691, 0.5563], ["Be", 0.2554, 0.8894, 0.575], ["O", 0.1553, 0.2933, 0.5688], ["O", 0.7211, 0.1082, 0.633], ["Be", 0.0053, 0.2482, 0.8395], ["O", 0.712, 0.5424, 0.8525], ["O", 0.2621, 0.1545, 0.8832], ["Be", 0.6011, 0.4523, 0.8424], ["O", 0.1888, 0.6757, 0.4728], ["O", 0.5267, 0.8475, 0.5013], ["O", 0.9504, 0.3049, 0.9671], ["O", 0.5196, 0.1291, 0.8108], ["O", 0.8991, 0.8092, 0.5598]]}, "structure_after_r2scan": {"lattice_angstrom": [[10.88, 0.0, 0.0], [0.0, 10.88, 0.0], [0.0, 0.0, 30.836]], "sites_fractional": [["Si", 0.0224, 0.0161, 0.4397], ["Si", 0.2273, 0.2234, 0.4455], ["Si", 0.9838, 0.4745, 0.4373], ["Si", 0.2581, 0.756, 0.4349], ["Si", 0.4784, 0.9623, 0.4545], ["Si", 0.7769, 0.2674, 0.4316], ["Si", 0.5238, 0.5292, 0.4418], ["Si", 0.7442, 0.7199, 0.4386], ["Si", 0.1328, 0.3677, 0.3981], ["Si", 0.3768, 0.1121, 0.4049], ["Si", 0.1236, 0.875, 0.3948], ["Si", 0.3845, 0.6277, 0.3945], ["Si", 0.6171, 0.3733, 0.3982], ["Si", 0.8838, 0.1213, 0.3933], ["Si", 0.6276, 0.8762, 0.4034], ["Si", 0.8819, 0.6199, 0.3939], ["Si", 0.0057, 0.2523, 0.3513], ["Si", 0.253, 0.0031, 0.3536], ["Si", 0.9999, 0.7505, 0.3514], ["Si", 0.2527, 0.5, 0.3536], ["Si", 0.4935, 0.243, 0.3556], ["Si", 0.7475, 0.9972, 0.354], ["Si", 0.5066, 0.7567, 0.3528], ["Si", 0.7466, 0.4962, 0.3525], ["Si", 0.125, 0.125, 0.3087], ["Si", 0.375, 0.375, 0.3087], ["Si", 0.125, 0.625, 0.3087], ["Si", 0.375, 0.875, 0.3087], ["Si", 0.625, 0.125, 0.3087], ["Si", 0.875, 0.375, 0.3087], ["Si", 0.625, 0.625, 0.3087], ["Si", 0.875, 0.875, 0.3087], ["Si", 0.0, 0.0, 0.2646], ["Si", 0.25, 0.25, 0.2646], ["Si", 0.0, 0.5, 0.2646], ["Si", 0.25, 0.75, 0.2646], ["Si", 0.5, 0.0, 0.2646], ["Si", 0.75, 0.25, 0.2646], ["Si", 0.5, 0.5, 0.2646], ["Si", 0.75, 0.75, 0.2646], ["Si", 0.125, 0.375, 0.2205], ["Si", 0.375, 0.125, 0.2205], ["Si", 0.125, 0.875, 0.2205], ["Si", 0.375, 0.625, 0.2205], ["Si", 0.625, 0.375, 0.2205], ["Si", 0.875, 0.125, 0.2205], ["Si", 0.625, 0.875, 0.2205], ["Si", 0.875, 0.625, 0.2205], ["Si", 0.0, 0.25, 0.1764], ["Si", 0.25, 0.0, 0.1764], ["Si", 0.0, 0.75, 0.1764], ["Si", 0.25, 0.5, 0.1764], ["Si", 0.5, 0.25, 0.1764], ["Si", 0.75, 0.0, 0.1764], ["Si", 0.5, 0.75, 0.1764], ["Si", 0.75, 0.5, 0.1764], ["Si", 0.125, 0.125, 0.1323], ["Si", 0.375, 0.375, 0.1323], ["Si", 0.125, 0.625, 0.1323], ["Si", 0.375, 0.875, 0.1323], ["Si", 0.625, 0.125, 0.1323], ["Si", 0.875, 0.375, 0.1323], ["Si", 0.625, 0.625, 0.1323], ["Si", 0.875, 0.875, 0.1323], ["Si", 0.0024, 0.9985, 0.0886], ["Si", 0.2468, 0.2547, 0.0894], ["Si", 0.9955, 0.5027, 0.0873], ["Si", 0.2455, 0.7548, 0.0887], ["Si", 0.4965, 0.0051, 0.0881], ["Si", 0.7476, 0.2523, 0.085], ["Si", 0.5063, 0.4924, 0.0868], ["Si", 0.7454, 0.7523, 0.089], ["Si", 0.1278, 0.3836, 0.0444], ["Si", 0.3672, 0.1286, 0.0449], ["Si", 0.1235, 0.8756, 0.041], ["Si", 0.3753, 0.6279, 0.05], ["Si", 0.6203, 0.3641, 0.0337], ["Si", 0.8813, 0.1259, 0.0452], ["Si", 0.6265, 0.8859, 0.0449], ["Si", 0.859, 0.6203, 0.0439], ["Si", 0.0239, 0.2371, 0.0036], ["Si", 0.2256, 0.0303, 0.9993], ["Si", 0.965, 0.7682, 0.0057], ["Si", 0.2766, 0.4938, 0.0037], ["Si", 0.4532, 0.2613, 0.9928], ["Si", 0.7764, 0.9847, 0.0014], ["Si", 0.5113, 0.7398, 0.0086], ["Si", 0.7123, 0.5292, 0.9931], ["Be", 0.8233, 0.5118, 0.5923], ["Be", 0.1735, 0.262, 0.8929], ["O", 0.7021, 0.245, 0.7643], ["Be", 0.8585, 0.8516, 0.6056], ["Be", 0.2773, 0.6818, 0.7115], ["Be", 0.4489, 0.0306, 0.5424], ["Si", 0.6256, 0.8742, 0.5347], ["Be", 0.1899, 0.1021, 0.8379], ["O", 0.2485, 0.5473, 0.7898], ["Be", 0.0256, 0.2452, 0.5505], ["Be", 0.3645, 0.8853, 0.936], ["Be", 0.9958, 0.884, 0.6568], ["Si", 0.3447, 0.5792, 0.8276], ["O", 0.1731, 0.7377, 0.7375], ["O", 0.1259, 0.136, 0.9842], ["O", 0.4085, 0.7138, 0.8153], ["Si", 0.7732, 0.0825, 0.9077], ["O", 0.3482, 0.8632, 0.4594], ["Be", 0.1331, 0.6394, 0.7736], ["O", 0.7157, 0.8909, 0.7563], ["O", 0.2737, 0.5356, 0.7028], ["O", 0.0338, 0.2608, 0.8834], ["Be", 0.911, 0.5562, 0.7493], ["Be", 0.9365, 0.2726, 0.9183], ["Be", 0.2142, 0.4609, 0.7472], ["O", 0.3721, 0.753, 0.6874], ["Be", 0.227, 0.3618, 0.5298], ["O", 0.0593, 0.5253, 0.7454], ["Be", 0.9199, 0.4589, 0.5213], ["Be", 0.3832, 0.8206, 0.5126], ["O", 0.7263, 0.0461, 0.9558], ["O", 0.7539, 0.6131, 0.6216], ["Be", 0.0388, 0.7828, 0.5581], ["Si", 0.7282, 0.6116, 0.8985], ["O", 0.2492, 0.5026, 0.5341], ["Be", 0.4457, 0.8278, 0.8438], ["Be", 0.506, 0.7683, 0.9175], ["Be", 0.4167, 0.0671, 0.7811], ["Be", 0.3356, 0.1256, 0.9222], ["O", 0.8367, 0.0769, 0.7195], ["O", 0.0501, 0.8211, 0.8972], ["O", 0.8681, 0.3801, 0.4473], ["Si", 0.8241, 0.6636, 0.6649], ["O", 0.8362, 0.5522, 0.5443], ["O", 0.6355, 0.6577, 0.7755], ["O", 0.6741, 0.0612, 0.8709], ["Be", 0.8566, 0.8823, 0.5065], ["O", 0.0995, 0.9971, 0.8431], ["Si", 0.2504, 0.4834, 0.6531], ["Be", 0.2221, 0.1938, 0.595], ["Be", 0.6391, 0.9697, 0.618], ["Be", 0.0309, 0.5101, 0.696], ["O", 0.6691, 0.7375, 0.5508], ["O", 0.2928, 0.9979, 0.9512], ["Si", 0.9989, 0.6892, 0.9124], ["Be", 0.095, 0.8489, 0.727], ["O", 0.338, 0.9468, 0.5362], ["O", 0.354, 0.7001, 0.5397], ["O", 0.896, 0.5661, 0.6956], ["Be", 0.1295, 0.5967, 0.5071], ["Be", 0.7625, 0.2801, 0.8584], ["Be", 0.9663, 0.3389, 0.6398], ["O", 0.809, 0.471, 0.7736], ["O", 0.0997, 0.4494, 0.6571], ["Be", 0.6556, 0.7125, 0.6001], ["Be", 0.7126, 0.1411, 0.7294], ["O", 0.542, 0.9052, 0.8215], ["O", 0.4133, 0.8496, 0.8908], ["O", 0.2877, 0.6144, 0.6214], ["O", 0.0088, 0.6872, 0.9643], ["O", 0.5178, 0.0678, 0.4961], ["O", 0.6073, 0.6367, 0.9907], ["Si", 0.1835, 0.1974, 0.7615], ["Be", 0.6224, 0.1831, 0.657], ["Be", 0.2435, 0.6252, 0.5652], ["Be", 0.4186, 0.2694, 0.6187], ["O", 0.8703, 0.8737, 0.9869], ["Si", 0.8314, 0.3239, 0.773], ["O", 0.6435, 0.6164, 0.4524], ["Be", 0.8645, 0.1008, 0.6393], ["O", 0.3757, 0.3898, 0.9892], ["Be", 0.0472, 0.0013, 0.5284], ["Be", 0.0559, 0.0276, 0.5972], ["Be", 0.7202, 0.7444, 0.7475], ["O", 0.5605, 0.2619, 0.6238], ["O", 0.7484, 0.1941, 0.477], ["Si", 0.2089, 0.5183, 0.9117], ["O", 0.103, 0.9198, 0.6841], ["O", 0.5614, 0.9648, 0.5726], ["O", 0.167, 0.0839, 0.627], ["O", 0.1063, 0.1352, 0.7201], ["O", 0.8502, 0.6836, 0.7741], ["Be", 0.7989, 0.2482, 0.5214], ["O", 0.4494, 0.7966, 0.9634], ["O", 0.9049, 0.0177, 0.8986], ["Be", 0.3158, 0.0362, 0.6287], ["O", 0.4799, 0.5081, 0.8198], ["O", 0.9269, 0.7631, 0.6472], ["Be", 0.3648, 0.5718, 0.5145], ["O", 0.4568, 0.5065, 0.4871], ["O", 0.8169, 0.7546, 0.4845], ["O", 0.5864, 0.1381, 0.7022], ["O", 0.9755, 0.9547, 0.4877], ["O", 0.106, 0.2106, 0.8067], ["O", 0.0105, 0.1065, 0.5575], ["O", 0.9187, 0.3177, 0.5303], ["Be", 0.7473, 0.5864, 0.7987], ["O", 0.9462, 0.2053, 0.6572], ["O", 0.5285, 0.7207, 0.6271], ["O", 0.8947, 0.8711, 0.8327], ["O", 0.1114, 0.9092, 0.5645], ["O", 0.2411, 0.5712, 0.9596], ["Be", 0.5763, 0.0329, 0.8396], ["O", 0.3291, 0.3704, 0.6352], ["O", 0.738, 0.5142, 0.9394], ["O", 0.3175, 0.8684, 0.6149], ["O", 0.1211, 0.1171, 0.4593], ["O", 0.8592, 0.6786, 0.8948], ["O", 0.9659, 0.8748, 0.7515], ["O", 0.802, 0.2327, 0.9033], ["O", 0.8767, 0.4059, 0.6149], ["Si", 0.9921, 0.9315, 0.8683], ["O", 0.3067, 0.5793, 0.877], ["O", 0.6924, 0.1959, 0.5482], ["Si", 0.4853, 0.0198, 0.6972], ["O", 0.6131, 0.7014, 0.9007], ["Be", 0.5227, 0.6383, 0.7994], ["O", 0.3613, 0.15, 0.5956], ["O", 0.2402, 0.3245, 0.7465], ["O", 0.0199, 0.5109, 0.4886], ["Be", 0.6607, 0.2047, 0.5936], ["O", 0.716, 0.7294, 0.6943], ["O", 0.2262, 0.3757, 0.9111], ["O", 0.7345, 0.9621, 0.5153], ["O", 0.6365, 0.3208, 0.8408], ["O", 0.3548, 0.0576, 0.6774], ["Si", 0.3802, 0.7422, 0.636], ["O", 0.9346, 0.9772, 0.6243], ["Si", 0.9489, 0.7847, 0.7951], ["Be", 0.6232, 0.8032, 0.6607], ["O", 0.0762, 0.5711, 0.8962], ["O", 0.263, 0.2896, 0.4899], ["O", 0.0625, 0.7056, 0.8096], ["O", 0.8683, 0.2808, 0.8227], ["O", 0.9289, 0.2956, 0.7368], ["Be", 0.6034, 0.2373, 0.8028], ["O", 0.7193, 0.8484, 0.62], ["O", 0.4391, 0.1938, 0.9462], ["Be", 0.8051, 0.6894, 0.5327], ["O", 0.4762, 0.9704, 0.7466], ["Be", 0.9586, 0.1799, 0.7091], ["O", 0.5615, 0.9345, 0.664], ["Be", 0.663, 0.1059, 0.5068], ["Be", 0.5856, 0.9111, 0.7744], ["Be", 0.1513, 0.0551, 0.6797], ["O", 0.2816, 0.0973, 0.7827], ["Be", 0.8404, 0.9519, 0.7427], ["O", 0.1089, 0.6673, 0.5534], ["Be", 0.256, 0.8895, 0.5694], ["O", 0.1549, 0.2886, 0.5668], ["O", 0.7188, 0.1056, 0.6291], ["Be", 0.0033, 0.2499, 0.8363], ["O", 0.7098, 0.5433, 0.85], ["O", 0.259, 0.1522, 0.8804], ["Be", 0.5977, 0.453, 0.8417], ["O", 0.1909, 0.6742, 0.4709], ["O", 0.5259, 0.8433, 0.4975], ["O", 0.9558, 0.3037, 0.9644], ["O", 0.5194, 0.1295, 0.8072], ["O", 0.897, 0.8081, 0.5569]]}, "definitions": "The barrier for holes is the channel's valence edge less the insulator's, and that for electrons is the insulator's conduction edge less the channel's. By our own rule, the glass's valence edge passes over one filled level for every 20 anions, which in oxides usually puts it 0.2 to 0.7 eV under the highest, and with nitrogen can put it further. Its conduction edge passes over up to as many empty levels that are spread over fewer than ten atoms.", "run_times": ["r²SCAN and HSE06 on the channel's crystal in our DFT code (8 atoms): 26 s on 16 vCPUs (Intel Xeon).", "melt, quench and vibrations of the glass with PET-MAD, 6 runs (143 atoms): 2,353 to 3,556 s each on 4 vCPUs (AMD EPYC).", "r²SCAN relaxation of the glass in our DFT code, 6 runs (143 atoms): 131 to 321 s each on 16 vCPUs (AMD EPYC, Intel Xeon).", "levels of the glass in our DFT code, once with HSE06 and twice with dielectric-dependent PBE0, 6 runs (143 atoms): 154 to 404 s each on 16 vCPUs (AMD EPYC, Intel Xeon).", "melt and quench of the insulator on the channel with PET-MAD, 10 runs (258 atoms): 730 to 1,785 s each on 16 vCPUs (AMD EPYC, Intel Xeon).", "r²SCAN relaxation of the stack in our DFT code, 10 runs (258 atoms): 112 to 504 s each on 16 vCPUs (AMD EPYC, Intel Xeon)."]}